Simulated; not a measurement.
{"formula": "C4H12Cl2PdS2", "space_group": "P2_1/c", "property": "electric field gradients and quadrupole couplings", "method": {"name": "r²SCAN+rVV10", "program": "dft", "known_error": "In our tests on 74 crystals, 83 quadrupole couplings of various elements lay typically 10% from the measured ones, and within 25% four times in five, though small ones can be far off."}, "notes": ["The gradients are for atoms at rest. Vzz is the tensor's principal value of largest size. A coupling is the size of eQVzz/h, for the isotope's tabulated quadrupole moment Q (Stone, IAEA, INDC(NDS)-0833, 2021). A site's number counts its element's sites in the structure's order.", "Our tests had no ²H. Where water or a CH₃, NH₃ or NH₄ group turns, a measured coupling is an average, and can be far smaller.", "The remaining notes are on the crystal's structure and ground state.", "In a crystal of molecules, the gap in r²SCAN+rVV10 was typically 35 to 45% narrower than by G₀W₀ in our tests."], "structure": {"cell": {"a": 8.326, "b": 5.886, "c": 11.051, "beta": 120.11}, "sites": [["Pd", "2a", 0, 0, 0], ["C", "4e", 0.2123, 0.0515, 0.6846], ["C", "4e", 0.3079, 0.0602, 0.3435], ["H", "4e", 0.1025, 0.5627, 0.1128], ["H", "4e", 0.2636, 0.5973, 0.8697], ["H", "4e", 0.2923, 0.5302, 0.2863], ["H", "4e", 0.3012, 0.1003, 0.6429], ["H", "4e", 0.3675, 0.1752, 0.433], ["H", "4e", 0.4051, 0.0269, 0.307], ["S", "4e", 0.1048, 0.1997, 0.2082], ["Cl", "4e", 0.2995, 0.5486, 0.5422]], "relaxed_in": "r²SCAN+rVV10", "starting_structure": "a measured one from the Crystallography Open Database"}, "values": {"sites": {"Pd": {"Vzz_1e21_V_per_m2": null}, "C1": {"Vzz_1e21_V_per_m2": 3.02, "asymmetry": 0.11}, "C2": {"Vzz_1e21_V_per_m2": 3.19, "asymmetry": 0.03}, "H1": {"Vzz_1e21_V_per_m2": 2.79, "asymmetry": 0.04, "isotope": "2H", "quadrupole_coupling_size_MHz": 0.193, "highest_NQR_line_MHz": 0.146}, "H2": {"Vzz_1e21_V_per_m2": 2.72, "asymmetry": 0.04, "isotope": "2H", "quadrupole_coupling_size_MHz": 0.188, "highest_NQR_line_MHz": 0.143}, "H3": {"Vzz_1e21_V_per_m2": 2.73, "asymmetry": 0.04, "isotope": "2H", "quadrupole_coupling_size_MHz": 0.189, "highest_NQR_line_MHz": 0.143}, "H4": {"Vzz_1e21_V_per_m2": 2.79, "asymmetry": 0.03, "isotope": "2H", "quadrupole_coupling_size_MHz": 0.193, "highest_NQR_line_MHz": 0.146}, "H5": {"Vzz_1e21_V_per_m2": 2.71, "asymmetry": 0.05, "isotope": "2H", "quadrupole_coupling_size_MHz": 0.187, "highest_NQR_line_MHz": 0.143}, "H6": {"Vzz_1e21_V_per_m2": 2.77, "asymmetry": 0.04, "isotope": "2H", "quadrupole_coupling_size_MHz": 0.192, "highest_NQR_line_MHz": 0.146}, "S": {"Vzz_1e21_V_per_m2": -17.0, "asymmetry": 0.66, "isotope": "33S", "quadrupole_coupling_size_MHz": 28.5, "highest_NQR_line_MHz": 15.2}, "Cl": {"Vzz_1e21_V_per_m2": 19.0, "asymmetry": 0.14, "Vzz_axis": "towards a neighbouring Pd", "isotope": "35Cl", "quadrupole_coupling_size_MHz": 37.6, "highest_NQR_line_MHz": 18.9}}}, "ground_state": {"method": "r²SCAN+rVV10", "program": "dft", "energy_above_hull_meV_per_atom": 23, "magnetic_order": "none"}, "notes_on_the_results": {"notes": ["In 10²¹ V/m², Vzz comes out as −6.78 (asymmetry 0.36) at Pd. That isn't given as a value, since it's what is left of large parts that cancel, on which our codes have disagreed.", "Among the atoms of Cl, Vzz lies along 2 different directions.", "By Löwdin's projections, Cl's p orbital along the axis of Vzz holds 1.64 electrons, and the two across it 1.95 each on average. These counts move charge from anions to cations, so they compare only between sites with like neighbours, and to about 0.03 electron. In our tests such counts followed large changes of a gradient, but not always those of about 10%."]}, "run_times": {"this_property": ["r²SCAN+rVV10 single point with electric field gradients (42 atoms, 80 k-points): 13 s on 16 vCPUs (AMD EPYC).", "r²SCAN+rVV10 single point (42 atoms, 80 k-points): 17 s on 16 vCPUs (AMD EPYC).", "Together these used 8.0 vCPU-minutes."]}}